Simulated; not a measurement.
{"material": "HfNi₂Si₂ on diamond(110)", "family": "contacts to diamond", "design": {"semiconductor": "diamond", "face": "(110)", "contact": "HfNi2Si2", "termination": null}, "name": "HfNi₂Si₂ on diamond(110)", "semiconductor": "diamond", "semiconductor_face": "(110)", "contact": "HfNi2Si2", "contact_structure": "relaxed from COD 1539240", "contact_space_group": "I4/mmm", "spin": "none, so any magnetic order is left out", "terminating_element": null, "segregated_element": null, "method": "Periodic cells of alternating semiconductor and contact, each with two interfaces and its own orientation of the contact, which takes the strain. The learned potential PET-MAD chose each cell's endings and arrangement. Our DFT code then relaxed all but the semiconductor's middle in r²SCAN (PAW, 480 eV). A barrier joins r²SCAN's Fermi level to the bulk's HSE06 band edges through the electrostatic potential in that middle, with spin–orbit coupling in the valence edge. It and the interface energy are means of the cell's two interfaces. The interface energy is against the bulk semiconductor and the strained contact, whose strain energy is the learned potential's, at the chemical potentials given, which are in the middle of any range that is left free, and against the pure element for any added atoms. That with no reservoir has each cell at the potentials that favour it least, of those that the two crystals allow. A relaxation has settled once its forces are under 0.12 eV/Å and the next step promises under 0.03 eV, or once they are under 0.35 eV/Å and two steps have gained under 0.03 eV.", "check_against_measurements": {"summary": "This method failed its comparison with measurements on such contacts. Against published hole barriers of 38 contacts on bare or terminated diamond, it was 0.62 eV off (root mean square), and 0.31 eV too high on average. The difference between two contacts or terminations was 0.66 eV off, which ties with the 0.67 eV of predicting none. Compounds and interface energies are unchecked. That comparison came before terminated faces were made to keep their order, and a rerun of most of those cases was no better. The calculated gap is 5.30 eV, against a measured 5.47 (as quoted by Baumann and Nemanich, Journal of Applied Physics 83, 2072, 1998). So these values are this method's, and aren't known to be a real contact's.", "properties": {}}, "notes": ["every interface is clean and at 0 K; the search lets the outer 3 to 4 Å of each crystal mix, which for a reactive metal can take up most or all of the contact, as that may be only 11 Å thick", "the search is short and can miss the lowest arrangement, and the barriers have no image lowering or band bending", "the k-mesh is shifted to leave out the zone's centre, so states at a band's very edge aren't sampled; a negative barrier means that the Fermi level lies in the band, and its size is rough", "VASP supplied the band edges' small steps from the k-mesh to the true extrema, and the spin–orbit shift"], "electron_barrier_eV": 4.34, "hole_barrier_eV": 0.96, "hse06_band_gap_eV": 5.3, "interface_energy_J_per_m2": 4.17, "interface_energy_with_no_reservoir_J_per_m2": 5.57, "values_are": "means over the cells", "cells_without_a_result": 0, "barrier_standard_error_eV": 0.17, "barrier_standard_error_is": "from these cells' scatter", "chemical_potentials_against_the_elements_eV": {"C": 0.0, "Hf": -1.29, "Ni": -0.65, "Si": -0.65}, "cells": [{"contact_face": "(001)", "contact_strains_percent": [1.4, -4.4], "area_angstrom2": 53.8, "formula": "C144Hf16Ni24Si24", "electron_barrier_eV": 4.51, "hole_barrier_eV": 0.78, "interface_energy_J_per_m2": 4.11, "k_mesh": [4, 4, 1], "largest_force_eV_per_angstrom": 0.264, "relaxation_settled": true, "thickest_mixed_layer_angstrom": 0.0, "contact_atoms": 64, "contact_atoms_over_3.6_angstrom_from_the_semiconductors": 48, "structure_from_the_learned_potential": {"lattice_angstrom": [[0.0, 7.121, 0.0], [-7.553, 0.0, 0.0], [0.628, 0.016, 31.533]], "species": ["Ni", "Ni", "Ni", "Ni", "Ni", "Ni", "Ni", "Ni", "Si", "Si", "Si", "Si", "Hf", "Hf", "Hf", "Hf", "C", "C", "C", "C", "C", "C", "C", "C", "C", "C", "C", "C", "C", "C", "C", "C", "C", "C", "C", "C", "C", "C", "C", "C", "C", "C", "C", "C", "C", "C", "C", "C", "C", "C", "C", "C", "C", "C", "C", "C", "C", "C", "C", "C", "C", "C", "C", "C", "C", "C", "C", "C", "C", "C", "C", "C", "C", "C", "C", "C", "C", "C", "C", "C", "C", "C", "C", "C", "C", "C", "C", "C", "C", "C", "C", "C", "C", "C", "C", "C", "C", "C", "C", "C", "C", "C", "C", "C", "C", "C", "C", "C", "C", "C", "C", "C", "C", "C", "C", "C", "C", "C", "C", "C", "C", "C", "C", "C", "C", "C", "C", "C", "C", "C", "C", "C", "C", "C", "C", "C", "C", "C", "C", "C", "C", "C", "C", "C", "C", "C", "C", "C", "C", "C", "C", "C", "C", "C", "C", "C", "C", "C", "C", "C", "Hf", "Hf", "Hf", "Hf", "Si", "Si", "Si", "Si", "Ni", "Ni", "Ni", "Ni", "Ni", "Ni", "Ni", "Ni", "Si", "Si", "Si", "Si", "Hf", "Hf", "Hf", "Hf", "Si", "Si", "Si", "Si", "Ni", "Ni", "Ni", "Ni", "Ni", "Ni", "Ni", "Ni", "Si", "Si", "Si", "Si", "Hf", "Hf", "Hf", "Hf", "Si", "Si", "Si", "Si"], "cartesian_positions_angstrom": [[-0.006, 3.414, -11.17], [-0.006, 6.975, -11.17], [-5.53, 1.627, -10.799], [-5.53, 5.187, -10.799], [-2.026, 1.627, -10.802], [-2.026, 5.188, -10.802], [-3.778, 3.385, -10.611], [-3.778, 6.946, -10.611], [-0.002, 1.638, -9.866], [-0.002, 5.199, -9.866], [-3.778, 1.586, -9.187], [-3.778, 5.146, -9.186], [-6.009, 3.461, -8.614], [-6.008, 7.021, -8.614], [-1.55, 3.463, -8.613], [-1.55, 7.024, -8.612], [-6.276, 5.333, -6.951], [-1.278, 5.334, -6.953], [-1.282, 1.772, -6.951], [-6.275, 1.773, -6.953], [-7.555, 2.629, -6.941], [-0.0, 6.193, -6.938], [-3.778, 1.841, -6.91], [-3.776, 5.402, -6.909], [-5.028, 6.2, -6.864], [-2.525, 6.201, -6.86], [-2.528, 2.64, -6.863], [-5.029, 2.641, -6.863], [-3.776, 0.869, -5.69], [-3.775, 4.423, -5.694], [0.002, 3.553, -5.677], [-1.249, 0.873, -5.675], [-6.298, 4.437, -5.673], [0.009, 7.118, -5.676], [-1.252, 4.435, -5.678], [-6.288, 0.874, -5.68], [-5.036, 3.566, -5.652], [-2.515, 3.566, -5.654], [-2.516, 7.129, -5.648], [-5.028, 7.124, -5.654], [-1.263, 5.342, -4.411], [-1.256, 1.781, -4.406], [-7.556, 6.226, -4.408], [-6.296, 1.78, -4.412], [-3.773, 1.786, -4.409], [0.001, 2.665, -4.405], [-3.777, 5.346, -4.418], [-6.296, 5.344, -4.404], [-5.036, 2.669, -4.397], [-2.513, 2.673, -4.4], [-2.519, 6.236, -4.392], [-5.039, 6.234, -4.398], [0.0, 0.0, -3.147], [-1.259, 4.451, -3.147], [0.0, 3.561, -3.147], [-1.259, 0.89, -3.147], [-5.036, 0.0, -3.147], [-6.294, 4.451, -3.147], [-5.036, 3.561, -3.147], [-6.294, 0.89, -3.147], [-2.518, 0.0, -3.147], [-3.777, 4.451, -3.147], [-2.518, 3.561, -3.147], [-3.777, 0.89, -3.147], [-6.294, 1.78, -1.888], [0.0, 6.231, -1.888], [-6.294, 5.341, -1.888], [0.0, 2.67, -1.888], [-3.777, 1.78, -1.888], [-5.036, 6.231, -1.888], [-3.777, 5.341, -1.888], [-5.036, 2.67, -1.888], [-1.259, 1.78, -1.888], [-2.518, 6.231, -1.888], [-1.259, 5.341, -1.888], [-2.518, 2.67, -1.888], [-5.036, 3.561, -0.629], [-6.294, 0.89, -0.629], [-5.036, 0.0, -0.629], [-6.294, 4.451, -0.629], [-2.518, 3.561, -0.629], [-3.777, 0.89, -0.629], [-2.518, 0.0, -0.629], [-3.777, 4.451, -0.629], [0.0, 3.561, -0.629], [-1.259, 0.89, -0.629], [0.0, 0.0, -0.629], [-1.259, 4.451, -0.629], [-3.777, 5.341, 0.629], [-5.036, 2.67, 0.629], [-3.777, 1.78, 0.629], [-5.036, 6.231, 0.629], [-1.259, 5.341, 0.629], [-2.518, 2.67, 0.629], [-1.259, 1.78, 0.629], [-2.518, 6.231, 0.629], [-6.294, 5.341, 0.629], [-7.553, 2.67, 0.629], [-6.294, 1.78, 0.629], [-7.553, 6.231, 0.629], [-2.518, 0.0, 1.888], [-3.777, 4.451, 1.888], [-2.518, 3.561, 1.888], [-3.777, 0.89, 1.888], [0.0, 0.0, 1.888], [-1.259, 4.451, 1.888], [0.0, 3.561, 1.888], [-1.259, 0.89, 1.888], [-5.036, 0.0, 1.888], [-6.294, 4.451, 1.888], [-5.036, 3.561, 1.888], [-6.294, 0.89, 1.888], [-1.259, 1.78, 3.147], [-2.518, 6.231, 3.147], [-1.259, 5.341, 3.147], [-2.518, 2.67, 3.147], [-6.294, 1.78, 3.147], [-7.553, 6.231, 3.147], [-6.294, 5.341, 3.147], [-7.553, 2.67, 3.147], [-3.777, 1.78, 3.147], [-5.036, 6.231, 3.147], [-3.777, 5.341, 3.147], [-5.036, 2.67, 3.147], [-6.299, 4.453, 4.395], [-3.777, 0.898, 4.4], [-3.78, 4.45, 4.398], [-6.295, 0.892, 4.403], [-1.263, 0.88, 4.404], [-0.004, 3.559, 4.416], [-2.524, -0.003, 4.414], [-5.041, 3.563, 4.41], [-1.26, 4.453, 4.412], [-5.034, 0.004, 4.411], [-2.517, 3.565, 4.407], [-7.554, 0.001, 4.406], [-6.291, 5.342, 5.656], [-3.782, 5.345, 5.653], [-3.776, 1.788, 5.658], [-6.301, 1.788, 5.658], [-0.012, 2.654, 5.686], [-1.264, 1.771, 5.677], [-2.516, 6.212, 5.684], [0.004, 6.22, 5.678], [-1.255, 5.341, 5.688], [-2.513, 2.658, 5.677], [-5.038, 2.645, 5.692], [-5.037, 6.212, 5.697], [-3.783, 4.417, 6.866], [-6.288, 4.416, 6.871], [-3.782, 0.857, 6.869], [-6.293, 0.859, 6.868], [-5.035, 3.622, 6.903], [-5.038, 0.07, 6.906], [-1.259, 0.853, 6.943], [-1.258, 4.412, 6.945], [-7.534, 3.551, 6.965], [-2.536, 3.551, 6.959], [-2.536, 7.111, 6.962], [-7.536, 7.111, 6.962], [-2.82, 5.259, 8.622], [-7.255, 5.259, 8.624], [-2.82, 1.699, 8.622], [-7.256, 1.698, 8.624], [-5.041, 6.948, 9.242], [-5.041, 3.388, 9.242], [-1.261, 6.992, 9.865], [-1.261, 3.431, 9.865], [-5.04, 5.187, 10.671], [-5.04, 1.626, 10.671], [-3.275, 6.987, 10.821], [-3.275, 3.426, 10.822], [-6.804, 6.985, 10.827], [-6.804, 3.424, 10.827], [-1.26, 5.206, 11.174], [-1.26, 1.645, 11.174], [-3.247, 5.211, 12.175], [-6.829, 5.21, 12.185], [-3.247, 1.651, 12.176], [-6.829, 1.649, 12.185], [-5.038, 3.431, 13.34], [-1.26, 3.43, 13.344], [-5.038, 6.992, 13.34], [-1.26, 6.99, 13.344], [-3.166, 5.208, 14.474], [-6.912, 5.209, 14.488], [-3.166, 1.647, 14.474], [-6.912, 1.648, 14.488], [-5.037, 5.21, 15.737], [-1.263, 5.21, 15.712], [-5.037, 1.65, 15.737], [-1.263, 1.65, 15.712], [-3.151, 3.428, 15.82], [-6.925, 3.429, 15.848], [-3.151, 6.988, 15.82], [-6.925, 6.99, 15.848], [-5.021, 3.43, 17.083], [-1.278, 3.43, 17.072], [-5.021, 6.991, 17.083], [-1.278, 6.99, 17.072], [-6.928, 1.65, 18.212], [-3.151, 1.651, 18.211], [-6.928, 5.211, 18.212], [-3.151, 5.212, 18.211], [-4.932, 3.428, 19.384], [-1.372, 3.428, 19.377], [-4.932, 6.988, 19.384], [-1.372, 6.989, 19.377]]}, "structure_relaxed_in_r2scan": {"lattice_angstrom": [[0.0, 7.121, 0.0], [-7.553, 0.0, 0.0], [0.722, -0.004, 31.432]], "species": ["Ni", "Ni", "Ni", "Ni", "Ni", "Ni", "Ni", "Ni", "Si", "Si", "Si", "Si", "Hf", "Hf", "Hf", "Hf", "C", "C", "C", "C", "C", "C", "C", "C", "C", "C", "C", "C", "C", "C", "C", "C", "C", "C", "C", "C", "C", "C", "C", "C", "C", "C", "C", "C", "C", "C", "C", "C", "C", "C", "C", "C", "C", "C", "C", "C", "C", "C", "C", "C", "C", "C", "C", "C", "C", "C", "C", "C", "C", "C", "C", "C", "C", "C", "C", "C", "C", "C", "C", "C", "C", "C", "C", "C", "C", "C", "C", "C", "C", "C", "C", "C", "C", "C", "C", "C", "C", "C", "C", "C", "C", "C", "C", "C", "C", "C", "C", "C", "C", "C", "C", "C", "C", "C", "C", "C", "C", "C", "C", "C", "C", "C", "C", "C", "C", "C", "C", "C", "C", "C", "C", "C", "C", "C", "C", "C", "C", "C", "C", "C", "C", "C", "C", "C", "C", "C", "C", "C", "C", "C", "C", "C", "C", "C", "C", "C", "C", "C", "C", "C", "Hf", "Hf", "Hf", "Hf", "Si", "Si", "Si", "Si", "Ni", "Ni", "Ni", "Ni", "Ni", "Ni", "Ni", "Ni", "Si", "Si", "Si", "Si", "Hf", "Hf", "Hf", "Hf", "Si", "Si", "Si", "Si", "Ni", "Ni", "Ni", "Ni", "Ni", "Ni", "Ni", "Ni", "Si", "Si", "Si", "Si", "Hf", "Hf", "Hf", "Hf", "Si", "Si", "Si", "Si"], "cartesian_positions_angstrom": [[-0.071, 3.514, -11.201], [-0.07, 7.074, -11.201], [-5.452, 1.702, -10.727], [-5.452, 5.263, -10.726], [-2.09, 1.706, -10.753], [-2.09, 5.266, -10.753], [-3.778, 3.463, -10.5], [-3.778, 7.024, -10.501], [0.004, 1.735, -9.931], [0.004, 5.295, -9.931], [-3.775, 1.691, -9.06], [-3.775, 5.252, -9.06], [-6.046, 3.517, -8.566], [-6.047, 7.077, -8.566], [-1.515, 3.517, -8.571], [-1.515, 7.078, -8.571], [-6.28, 5.343, -6.958], [-1.275, 5.348, -6.957], [-1.272, 1.785, -6.956], [-6.281, 1.784, -6.957], [-7.554, 2.649, -6.922], [0.0, 6.207, -6.923], [-3.774, 1.822, -6.929], [-3.78, 5.382, -6.929], [-5.02, 6.195, -6.855], [-2.538, 6.194, -6.856], [-2.533, 2.635, -6.853], [-5.017, 2.632, -6.857], [-3.777, 0.875, -5.689], [-3.778, 4.432, -5.689], [-0.004, 3.558, -5.679], [-1.263, 0.879, -5.67], [-6.299, 4.44, -5.672], [-0.002, 7.124, -5.685], [-1.259, 4.442, -5.672], [-6.294, 0.88, -5.672], [-5.032, 3.567, -5.667], [-2.523, 3.567, -5.663], [-2.526, 7.125, -5.664], [-5.029, 7.128, -5.663], [-1.262, 5.345, -4.413], [-1.25, 1.784, -4.412], [-7.558, 6.237, -4.409], [-6.285, 1.783, -4.413], [-3.767, 1.786, -4.416], [0.009, 2.67, -4.403], [-3.785, 5.345, -4.417], [-6.303, 5.344, -4.413], [-5.026, 2.674, -4.402], [-2.509, 2.674, -4.4], [-2.524, 6.232, -4.399], [-5.043, 6.234, -4.4], [0.0, 0.0, -3.147], [-1.259, 4.451, -3.147], [0.0, 3.561, -3.147], [-1.259, 0.89, -3.147], [-5.036, 0.0, -3.147], [-6.294, 4.451, -3.147], [-5.036, 3.561, -3.147], [-6.294, 0.89, -3.147], [-2.518, 0.0, -3.147], [-3.777, 4.451, -3.147], [-2.518, 3.561, -3.147], [-3.777, 0.89, -3.147], [-6.294, 1.78, -1.888], [0.0, 6.231, -1.888], [-6.294, 5.341, -1.888], [0.0, 2.67, -1.888], [-3.777, 1.78, -1.888], [-5.036, 6.231, -1.888], [-3.777, 5.341, -1.888], [-5.036, 2.67, -1.888], [-1.259, 1.78, -1.888], [-2.518, 6.231, -1.888], [-1.259, 5.341, -1.888], [-2.518, 2.67, -1.888], [-5.036, 3.561, -0.629], [-6.294, 0.89, -0.629], [-5.036, 0.0, -0.629], [-6.294, 4.451, -0.629], [-2.518, 3.561, -0.629], [-3.777, 0.89, -0.629], [-2.518, 0.0, -0.629], [-3.777, 4.451, -0.629], [0.0, 3.561, -0.629], [-1.259, 0.89, -0.629], [0.0, 0.0, -0.629], [-1.259, 4.451, -0.629], [-3.777, 5.341, 0.629], [-5.036, 2.67, 0.629], [-3.777, 1.78, 0.629], [-5.036, 6.231, 0.629], [-1.259, 5.341, 0.629], [-2.518, 2.67, 0.629], [-1.259, 1.78, 0.629], [-2.518, 6.231, 0.629], [-6.294, 5.341, 0.629], [-7.553, 2.67, 0.629], [-6.294, 1.78, 0.629], [-7.553, 6.231, 0.629], [-2.518, 0.0, 1.888], [-3.777, 4.451, 1.888], [-2.518, 3.561, 1.888], [-3.777, 0.89, 1.888], [0.0, 0.0, 1.888], [-1.259, 4.451, 1.888], [0.0, 3.561, 1.888], [-1.259, 0.89, 1.888], [-5.036, 0.0, 1.888], [-6.294, 4.451, 1.888], [-5.036, 3.561, 1.888], [-6.294, 0.89, 1.888], [-1.259, 1.78, 3.147], [-2.518, 6.231, 3.147], [-1.259, 5.341, 3.147], [-2.518, 2.67, 3.147], [-6.294, 1.78, 3.147], [-7.553, 6.231, 3.147], [-6.294, 5.341, 3.147], [-7.553, 2.67, 3.147], [-3.777, 1.78, 3.147], [-5.036, 6.231, 3.147], [-3.777, 5.341, 3.147], [-5.036, 2.67, 3.147], [-6.298, 4.451, 4.399], [-3.782, 0.888, 4.396], [-3.775, 4.454, 4.402], [-6.298, 0.891, 4.398], [-1.258, 0.892, 4.405], [-0.005, 3.56, 4.416], [-2.518, 0.007, 4.41], [-5.035, 3.567, 4.416], [-1.261, 4.454, 4.406], [-5.042, 0.003, 4.417], [-2.516, 3.561, 4.416], [-7.556, 0.001, 4.414], [-6.288, 5.345, 5.663], [-3.776, 5.346, 5.666], [-3.786, 1.778, 5.662], [-6.292, 1.783, 5.662], [-0.003, 2.656, 5.676], [-1.26, 1.774, 5.684], [-2.512, 6.221, 5.667], [0.0, 6.218, 5.673], [-1.257, 5.337, 5.685], [-2.521, 2.652, 5.672], [-5.038, 2.649, 5.687], [-5.032, 6.209, 5.687], [-3.794, 4.412, 6.857], [-6.28, 4.413, 6.855], [-3.796, 0.849, 6.856], [-6.279, 0.854, 6.855], [-5.037, 3.602, 6.925], [-5.039, 0.039, 6.926], [-1.258, 0.865, 6.925], [-1.259, 4.425, 6.925], [-7.54, 3.563, 6.96], [-2.532, 3.562, 6.956], [-2.532, 7.124, 6.955], [-7.538, 7.124, 6.958], [-2.768, 5.296, 8.567], [-7.298, 5.295, 8.572], [-2.768, 1.734, 8.566], [-7.298, 1.734, 8.572], [-5.038, 7.029, 9.064], [-5.038, 3.468, 9.064], [-1.262, 7.074, 9.93], [-1.262, 3.513, 9.928], [-5.036, 5.239, 10.504], [-5.036, 1.679, 10.504], [-3.357, 7.04, 10.733], [-3.357, 3.479, 10.732], [-6.724, 7.043, 10.753], [-6.724, 3.482, 10.752], [-1.212, 5.292, 11.201], [-1.212, 1.732, 11.202], [-3.252, 5.266, 12.069], [-6.757, 5.268, 12.104], [-3.252, 1.705, 12.069], [-6.757, 1.708, 12.104], [-5.002, 3.493, 13.305], [-1.223, 3.498, 13.275], [-5.002, 7.054, 13.305], [-1.223, 7.059, 13.275], [-3.127, 5.273, 14.404], [-6.87, 5.275, 14.437], [-3.127, 1.712, 14.404], [-6.87, 1.714, 14.437], [-4.991, 5.271, 15.689], [-1.229, 5.274, 15.629], [-4.991, 1.71, 15.689], [-1.229, 1.714, 15.629], [-3.116, 3.49, 15.747], [-6.875, 3.494, 15.804], [-3.116, 7.051, 15.747], [-6.876, 7.055, 15.804], [-4.979, 3.492, 17.034], [-1.235, 3.494, 16.995], [-4.979, 7.053, 17.034], [-1.235, 7.055, 16.996], [-6.882, 1.718, 18.16], [-3.105, 1.713, 18.13], [-6.882, 5.278, 18.16], [-3.105, 5.273, 18.13], [-4.855, 3.485, 19.372], [-1.351, 3.488, 19.326], [-4.854, 7.045, 19.371], [-1.35, 7.049, 19.326]]}}, {"contact_face": "(001)", "contact_strains_percent": [1.4, -4.4], "area_angstrom2": 53.8, "formula": "C157Hf16Ni27Si24", "electron_barrier_eV": 4.17, "hole_barrier_eV": 1.13, "interface_energy_J_per_m2": 4.24, "rough_electron_barriers_at_the_semiconductors_upper_and_lower_faces_from_the_field_in_its_middle_eV": [4.33, 4.0], "k_mesh": [6, 4, 1], "largest_force_eV_per_angstrom": 0.317, "relaxation_settled": true, "thickest_mixed_layer_angstrom": 0.3, "contact_atoms": 67, "contact_atoms_over_3.6_angstrom_from_the_semiconductors": 48, "structure_from_the_learned_potential": {"lattice_angstrom": [[5.035, 0.0, 0.0], [0.0, 10.682, 0.0], [2.527, -1.651, 33.829]], "species": ["Ni", "Ni", "Ni", "Ni", "Ni", "Ni", "Ni", "Ni", "Si", "Si", "Si", "Si", "Hf", "Hf", "Hf", "Hf", "Ni", "Ni", "C", "C", "C", "C", "C", "C", "C", "C", "C", "C", "C", "C", "C", "C", "C", "C", "C", "C", "C", "C", "C", "C", "C", "C", "C", "C", "C", "C", "C", "C", "C", "C", "C", "C", "C", "C", "C", "C", "C", "C", "C", "C", "C", "C", "C", "C", "C", "C", "C", "C", "C", "C", "C", "C", "C", "C", "C", "C", "C", "C", "C", "C", "C", "C", "C", "C", "C", "C", "C", "C", "C", "C", "C", "C", "C", "C", "C", "C", "C", "C", "C", "C", "C", "C", "C", "C", "C", "C", "C", "C", "C", "C", "C", "C", "C", "C", "C", "C", "C", "C", "C", "C", "C", "C", "C", "C", "C", "C", "C", "C", "C", "C", "C", "C", "C", "C", "C", "C", "C", "C", "C", "C", "C", "C", "C", "C", "C", "C", "C", "C", "C", "C", "C", "C", "C", "C", "C", "C", "C", "C", "C", "C", "C", "C", "C", "C", "C", "C", "C", "C", "C", "C", "C", "C", "C", "C", "Ni", "C", "Hf", "Hf", "Hf", "Hf", "Si", "Si", "Si", "Si", "Ni", "Ni", "Ni", "Ni", "Ni", "Ni", "Ni", "Ni", "Si", "Si", "Si", "Si", "Hf", "Hf", "Hf", "Hf", "Si", "Si", "Si", "Si", "Ni", "Ni", "Ni", "Ni", "Ni", "Ni", "Ni", "Ni", "Si", "Si", "Si", "Si", "Hf", "Hf", "Hf", "Hf", "Si", "Si", "Si", "Si"], "cartesian_positions_angstrom": [[-0.012, 0.648, -11.568], [2.509, 0.651, -11.575], [2.491, 5.933, -11.391], [-0.006, 8.636, -11.467], [0.007, 5.933, -11.399], [2.511, 8.632, -11.466], [2.497, 3.337, -11.364], [-0.01, 3.338, -11.361], [1.255, 10.031, -10.25], [3.772, 7.312, -10.189], [3.762, 1.842, -10.171], [1.242, 4.696, -9.898], [1.238, 2.098, -9.089], [3.75, 4.104, -8.784], [3.776, 9.974, -8.985], [1.258, 7.387, -8.802], [1.26, 10.379, -8.17], [3.774, 7.238, -8.088], [2.538, 2.603, -7.021], [-0.017, 2.598, -7.013], [2.514, 6.261, -6.882], [5.033, 6.264, -6.879], [3.777, 1.813, -6.889], [1.267, 8.86, -6.868], [3.782, 8.899, -6.873], [3.774, 5.4, -6.931], [1.263, 1.739, -6.917], [1.255, 5.495, -6.929], [2.523, 9.719, -6.846], [5.044, 9.716, -6.847], [1.26, 4.444, -5.766], [0.0, 3.583, -5.731], [2.518, 3.583, -5.736], [3.775, 4.45, -5.7], [3.78, 0.858, -5.701], [1.269, 7.992, -5.62], [1.259, 0.864, -5.666], [2.528, 7.142, -5.613], [3.78, 8.008, -5.617], [5.034, 0.0, -5.657], [5.041, 7.149, -5.611], [2.522, 10.683, -5.652], [5.046, 2.682, -4.437], [3.779, 1.799, -4.424], [2.509, 2.678, -4.444], [3.771, 5.327, -4.406], [1.26, 1.778, -4.415], [2.516, 6.221, -4.388], [5.027, 6.219, -4.387], [1.256, 5.34, -4.412], [1.262, 8.913, -4.395], [-0.004, 9.794, -4.39], [2.523, 9.798, -4.386], [3.775, 8.907, -4.388], [0.0, 7.121, -3.147], [3.777, 4.451, -3.147], [0.0, 0.0, -3.147], [3.777, 8.011, -3.147], [0.0, 3.561, -3.147], [3.777, 0.89, -3.147], [2.518, 7.121, -3.147], [1.259, 4.451, -3.147], [2.518, 0.0, -3.147], [1.259, 8.011, -3.147], [2.518, 3.561, -3.147], [1.259, 0.89, -3.147], [1.259, 8.902, -1.888], [0.0, 6.231, -1.888], [1.259, 1.78, -1.888], [0.0, 9.792, -1.888], [1.259, 5.341, -1.888], [0.0, 2.67, -1.888], [3.777, 8.902, -1.888], [2.518, 6.231, -1.888], [3.777, 1.78, -1.888], [2.518, 9.792, -1.888], [3.777, 5.341, -1.888], [2.518, 2.67, -1.888], [2.518, 0.0, -0.629], [1.259, 8.011, -0.629], [2.518, 3.561, -0.629], [1.259, 0.89, -0.629], [2.518, 7.121, -0.629], [1.259, 4.451, -0.629], [0.0, 0.0, -0.629], [3.777, 8.011, -0.629], [0.0, 3.561, -0.629], [3.777, 0.89, -0.629], [0.0, 7.121, -0.629], [3.777, 4.451, -0.629], [3.777, 1.78, 0.629], [2.518, 9.792, 0.629], [3.777, 5.341, 0.629], [2.518, 2.67, 0.629], [3.777, 8.902, 0.629], [2.518, 6.231, 0.629], [1.259, 1.78, 0.629], [0.0, 9.792, 0.629], [1.259, 5.341, 0.629], [0.0, 2.67, 0.629], [1.259, 8.902, 0.629], [0.0, 6.231, 0.629], [0.0, 3.561, 1.888], [3.777, 0.89, 1.888], [0.0, 7.121, 1.888], [3.777, 4.451, 1.888], [0.0, 0.0, 1.888], [3.777, 8.011, 1.888], [2.518, 3.561, 1.888], [1.259, 0.89, 1.888], [2.518, 7.121, 1.888], [1.259, 4.451, 1.888], [2.518, 0.0, 1.888], [1.259, 8.011, 1.888], [1.259, 5.341, 3.147], [0.0, 2.67, 3.147], [1.259, 8.902, 3.147], [0.0, 6.231, 3.147], [1.259, 1.78, 3.147], [0.0, 9.792, 3.147], [3.777, 5.341, 3.147], [2.518, 2.67, 3.147], [3.777, 8.902, 3.147], [2.518, 6.231, 3.147], [3.777, 1.78, 3.147], [2.518, 9.792, 3.147], [5.038, -0.003, 4.394], [3.778, 0.892, 4.398], [2.52, -0.002, 4.394], [1.262, 0.882, 4.4], [3.78, 8.008, 4.413], [2.521, 3.568, 4.405], [1.26, 4.455, 4.414], [5.036, 3.568, 4.413], [0.0, 7.117, 4.421], [2.52, 7.123, 4.418], [3.778, 4.457, 4.416], [1.258, 8.0, 4.417], [3.777, 1.786, 5.655], [0.01, 9.793, 5.653], [2.522, 9.792, 5.648], [2.514, 2.674, 5.665], [3.784, 8.905, 5.663], [1.256, 1.788, 5.653], [5.035, 2.67, 5.662], [1.265, 8.904, 5.676], [1.26, 5.34, 5.685], [0.003, 6.239, 5.703], [3.778, 5.355, 5.685], [2.516, 6.238, 5.696], [3.781, 0.873, 6.88], [0.009, 0.014, 6.888], [2.51, 0.02, 6.881], [1.257, 0.897, 6.906], [3.779, 8.034, 6.946], [2.519, 3.547, 6.958], [1.261, 4.418, 6.953], [-0.003, 3.546, 6.952], [3.774, 4.414, 6.961], [0.004, 7.164, 6.982], [1.264, 8.028, 6.976], [2.522, 7.161, 6.975], [3.776, 1.765, 8.12], [5.029, 9.846, 8.128], [3.778, 5.392, 8.11], [2.53, 9.847, 8.121], [1.256, 5.357, 8.139], [3.78, 8.988, 8.178], [5.026, 2.596, 8.183], [2.525, 2.596, 8.185], [5.022, 6.169, 8.21], [2.529, 6.166, 8.206], [1.256, 1.774, 8.221], [1.261, 8.995, 8.29], [3.774, 0.104, 9.351], [1.255, 8.333, 9.644], [1.258, 0.187, 10.068], [3.776, 2.921, 10.11], [3.776, 8.021, 10.2], [1.257, 5.95, 10.19], [1.26, 2.986, 11.154], [3.776, 5.566, 11.235], [3.775, 0.298, 11.424], [1.259, 8.416, 11.441], [2.502, 4.298, 12.569], [0.015, 4.297, 12.569], [2.525, 6.964, 12.604], [5.025, 6.964, 12.604], [0.015, 1.699, 12.603], [2.501, 1.699, 12.605], [2.52, 9.677, 12.733], [5.031, 9.678, 12.734], [1.258, 0.373, 13.945], [3.775, 8.286, 13.942], [1.258, 5.64, 13.905], [3.776, 3.004, 13.909], [1.258, 3.002, 15.067], [3.775, 0.325, 15.097], [1.258, 8.32, 15.098], [3.775, 5.649, 15.055], [1.257, 0.335, 16.229], [3.775, 8.321, 16.23], [1.257, 5.646, 16.199], [3.775, 2.997, 16.2], [2.517, 1.674, 17.509], [5.033, 9.672, 17.505], [2.518, 6.97, 17.501], [5.035, 4.32, 17.506], [5.034, 1.674, 17.511], [2.518, 9.672, 17.506], [5.034, 6.972, 17.503], [2.517, 4.32, 17.508], [1.257, 2.998, 18.818], [3.774, 0.333, 18.794], [1.259, 8.32, 18.766], [3.776, 5.646, 18.812], [1.259, 5.638, 19.949], [3.774, 2.993, 19.947], [1.256, 0.332, 19.926], [3.776, 8.327, 19.907], [1.255, 2.978, 21.113], [3.771, 0.401, 21.087], [1.259, 8.295, 21.044], [3.778, 5.622, 21.104]]}, "structure_relaxed_in_r2scan": {"lattice_angstrom": [[5.035, 0.0, 0.0], [0.0, 10.682, 0.0], [2.52, -1.655, 33.919]], "species": ["Ni", "Ni", "Ni", "Ni", "Ni", "Ni", "Ni", "Ni", "Si", "Si", "Si", "Si", "Hf", "Hf", "Hf", "Hf", "Ni", "Ni", "C", "C", "C", "C", "C", "C", "C", "C", "C", "C", "C", "C", "C", "C", "C", "C", "C", "C", "C", "C", "C", "C", "C", "C", "C", "C", "C", "C", "C", "C", "C", "C", "C", "C", "C", "C", "C", "C", "C", "C", "C", "C", "C", "C", "C", "C", "C", "C", "C", "C", "C", "C", "C", "C", "C", "C", "C", "C", "C", "C", "C", "C", "C", "C", "C", "C", "C", "C", "C", "C", "C", "C", "C", "C", "C", "C", "C", "C", "C", "C", "C", "C", "C", "C", "C", "C", "C", "C", "C", "C", "C", "C", "C", "C", "C", "C", "C", "C", "C", "C", "C", "C", "C", "C", "C", "C", "C", "C", "C", "C", "C", "C", "C", "C", "C", "C", "C", "C", "C", "C", "C", "C", "C", "C", "C", "C", "C", "C", "C", "C", "C", "C", "C", "C", "C", "C", "C", "C", "C", "C", "C", "C", "C", "C", "C", "C", "C", "C", "C", "C", "C", "C", "C", "C", "C", "C", "Ni", "C", "Hf", "Hf", "Hf", "Hf", "Si", "Si", "Si", "Si", "Ni", "Ni", "Ni", "Ni", "Ni", "Ni", "Ni", "Ni", "Si", "Si", "Si", "Si", "Hf", "Hf", "Hf", "Hf", "Si", "Si", "Si", "Si", "Ni", "Ni", "Ni", "Ni", "Ni", "Ni", "Ni", "Ni", "Si", "Si", "Si", "Si", "Hf", "Hf", "Hf", "Hf", "Si", "Si", "Si", "Si"], "cartesian_positions_angstrom": [[-0.014, 0.644, -11.572], [2.527, 0.644, -11.572], [2.501, 5.945, -11.514], [-0.002, 8.622, -11.515], [0.011, 5.945, -11.515], [2.516, 8.621, -11.515], [2.507, 3.337, -11.451], [0.005, 3.337, -11.451], [1.258, 9.997, -10.28], [3.775, 7.261, -10.246], [3.773, 1.916, -10.18], [1.255, 4.712, -10.068], [1.254, 2.147, -9.061], [3.773, 4.414, -8.908], [3.776, 9.95, -9.065], [1.258, 7.325, -8.829], [1.259, 10.479, -8.19], [3.776, 7.356, -8.144], [2.529, 2.61, -6.988], [-0.011, 2.609, -6.988], [2.533, 6.235, -6.903], [5.02, 6.235, -6.902], [3.776, 1.834, -6.851], [1.259, 8.874, -6.911], [3.778, 8.925, -6.924], [3.776, 5.348, -6.88], [1.26, 1.755, -6.891], [1.259, 5.503, -6.839], [2.506, 9.74, -6.846], [5.049, 9.74, -6.847], [1.26, 4.44, -5.751], [0.005, 3.566, -5.721], [2.518, 3.569, -5.722], [3.781, 4.439, -5.682], [3.776, 0.872, -5.686], [1.26, 7.995, -5.635], [1.258, 0.873, -5.661], [2.522, 7.152, -5.646], [3.778, 8.026, -5.638], [5.035, -0.0, -5.661], [5.034, 7.151, -5.643], [2.517, 10.682, -5.659], [5.039, 2.672, -4.429], [3.773, 1.793, -4.411], [2.51, 2.675, -4.43], [3.782, 5.334, -4.403], [1.258, 1.78, -4.412], [2.523, 6.231, -4.411], [5.042, 6.229, -4.409], [1.265, 5.347, -4.415], [1.26, 8.913, -4.395], [-0.001, 9.796, -4.394], [2.52, 9.795, -4.392], [3.777, 8.913, -4.39], [0.0, 7.121, -3.147], [3.777, 4.451, -3.147], [0.0, 0.0, -3.147], [3.777, 8.011, -3.147], [0.0, 3.561, -3.147], [3.777, 0.89, -3.147], [2.518, 7.121, -3.147], [1.259, 4.451, -3.147], [2.518, 0.0, -3.147], [1.259, 8.011, -3.147], [2.518, 3.561, -3.147], [1.259, 0.89, -3.147], [1.259, 8.902, -1.888], [0.0, 6.231, -1.888], [1.259, 1.78, -1.888], [0.0, 9.792, -1.888], [1.259, 5.341, -1.888], [0.0, 2.67, -1.888], [3.777, 8.902, -1.888], [2.518, 6.231, -1.888], [3.777, 1.78, -1.888], [2.518, 9.792, -1.888], [3.777, 5.341, -1.888], [2.518, 2.67, -1.888], [2.518, 0.0, -0.629], [1.259, 8.011, -0.629], [2.518, 3.561, -0.629], [1.259, 0.89, -0.629], [2.518, 7.121, -0.629], [1.259, 4.451, -0.629], [0.0, 0.0, -0.629], [3.777, 8.011, -0.629], [0.0, 3.561, -0.629], [3.777, 0.89, -0.629], [0.0, 7.121, -0.629], [3.777, 4.451, -0.629], [3.777, 1.78, 0.629], [2.518, 9.792, 0.629], [3.777, 5.341, 0.629], [2.518, 2.67, 0.629], [3.777, 8.902, 0.629], [2.518, 6.231, 0.629], [1.259, 1.78, 0.629], [0.0, 9.792, 0.629], [1.259, 5.341, 0.629], [0.0, 2.67, 0.629], [1.259, 8.902, 0.629], [0.0, 6.231, 0.629], [0.0, 3.561, 1.888], [3.777, 0.89, 1.888], [0.0, 7.121, 1.888], [3.777, 4.451, 1.888], [0.0, 0.0, 1.888], [3.777, 8.011, 1.888], [2.518, 3.561, 1.888], [1.259, 0.89, 1.888], [2.518, 7.121, 1.888], [1.259, 4.451, 1.888], [2.518, 0.0, 1.888], [1.259, 8.011, 1.888], [1.259, 5.341, 3.147], [0.0, 2.67, 3.147], [1.259, 8.902, 3.147], [0.0, 6.231, 3.147], [1.259, 1.78, 3.147], [0.0, 9.792, 3.147], [3.777, 5.341, 3.147], [2.518, 2.67, 3.147], [3.777, 8.902, 3.147], [2.518, 6.231, 3.147], [3.777, 1.78, 3.147], [2.518, 9.792, 3.147], [5.041, -0.004, 4.398], [3.776, 0.879, 4.388], [2.511, -0.006, 4.398], [1.259, 0.89, 4.397], [3.774, 8.004, 4.403], [2.516, 3.567, 4.409], [1.257, 4.456, 4.41], [5.037, 3.565, 4.41], [-0.001, 7.116, 4.42], [2.52, 7.11, 4.424], [3.777, 4.453, 4.408], [1.262, 7.999, 4.416], [3.779, 1.786, 5.636], [0.001, 9.785, 5.649], [2.517, 9.787, 5.651], [2.518, 2.669, 5.656], [3.776, 8.893, 5.658], [1.259, 1.786, 5.655], [5.038, 2.67, 5.657], [1.26, 8.899, 5.676], [1.259, 5.34, 5.688], [0.002, 6.232, 5.696], [3.779, 5.341, 5.681], [2.518, 6.228, 5.699], [3.776, 0.889, 6.863], [0.009, 0.022, 6.882], [2.512, 0.018, 6.888], [1.263, 0.895, 6.898], [3.776, 8.024, 6.941], [2.522, 3.545, 6.948], [1.258, 4.405, 6.948], [-0.002, 3.541, 6.95], [3.78, 4.417, 6.947], [-0.007, 7.155, 6.99], [1.26, 8.027, 6.976], [2.525, 7.152, 6.99], [3.776, 1.767, 8.146], [5.006, 9.843, 8.126], [3.778, 5.341, 8.141], [2.547, 9.838, 8.129], [1.26, 5.374, 8.113], [3.778, 8.956, 8.157], [5.046, 2.588, 8.139], [2.51, 2.592, 8.137], [5.031, 6.16, 8.168], [2.524, 6.159, 8.169], [1.261, 1.77, 8.224], [1.256, 9.001, 8.271], [3.776, 0.224, 9.369], [1.26, 8.325, 9.639], [1.259, 0.162, 10.009], [3.776, 2.907, 10.098], [3.776, 8.157, 10.233], [1.259, 5.913, 10.192], [1.258, 2.979, 11.142], [3.776, 5.634, 11.207], [3.776, 0.261, 11.45], [1.259, 8.398, 11.433], [2.512, 4.298, 12.527], [0.005, 4.298, 12.527], [2.525, 6.967, 12.634], [5.028, 6.967, 12.634], [0.023, 1.686, 12.617], [2.494, 1.686, 12.617], [2.514, 9.661, 12.756], [5.038, 9.661, 12.756], [1.259, 0.359, 13.968], [3.776, 8.287, 13.97], [1.259, 5.612, 13.882], [3.776, 3.006, 13.887], [1.258, 2.995, 15.052], [3.776, 0.313, 15.09], [1.259, 8.318, 15.136], [3.776, 5.654, 15.037], [1.259, 0.326, 16.267], [3.776, 8.319, 16.272], [1.259, 5.633, 16.202], [3.776, 2.986, 16.201], [2.523, 1.668, 17.525], [5.034, 9.666, 17.544], [2.514, 6.957, 17.513], [5.037, 4.305, 17.508], [5.029, 1.668, 17.525], [2.519, 9.666, 17.544], [5.039, 6.957, 17.514], [2.515, 4.305, 17.508], [1.258, 2.986, 18.822], [3.776, 0.33, 18.826], [1.259, 8.305, 18.794], [3.776, 5.634, 18.805], [1.259, 5.648, 19.977], [3.776, 2.988, 19.968], [1.258, 0.322, 19.991], [3.776, 8.321, 19.963], [1.258, 2.968, 21.126], [3.776, 0.357, 21.139], [1.259, 8.296, 21.102], [3.776, 5.642, 21.106]]}}], "notes_on_the_results": {"notes": ["the search could add or remove atoms at the chemical potentials given, as if from a reservoir, and the interface energy includes what that gained; had the two crystals been their only source, with pure elements left over, the same cells would give 5.57 J/m², or less if those elements reacted in turn"]}, "run_times": ["structure search with the learned potential PET-MAD, 6 runs (202 to 233 atoms): 823 to 1,336 s each on 16 vCPUs (AMD EPYC, Intel Xeon).", "r²SCAN relaxation in our DFT code, 2 runs (208 to 224 atoms): 751 to 952 s each on 16 vCPUs (AMD EPYC).", "r²SCAN single point in our DFT code (208 atoms): 1,138 s on 16 vCPUs (Intel Xeon).", "r²SCAN single point in our DFT code (224 atoms): 220 s on 16 vCPUs (AMD EPYC)."]}